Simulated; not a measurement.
{"formula": "Y5MgRh6", "space_group": "Immm", "property": "electric field gradients and quadrupole couplings", "method": {"name": "r²SCAN", "program": "dft", "known_error": "In our tests on 74 crystals, 83 quadrupole couplings of various elements lay typically 10% from the measured ones, and within 25% four times in five, though small ones can be far off."}, "notes": ["The gradients are for atoms at rest. Vzz is the tensor's principal value of largest size. A coupling is the size of eQVzz/h, for the isotope's tabulated quadrupole moment Q (Stone, IAEA, INDC(NDS)-0833, 2021). A site's number counts its element's sites in the structure's order."], "caution": "Some of these results are doubtful; see the notes after them.", "values": {"sites": {"Y1": {"Vzz_1e21_V_per_m2": 2.77, "asymmetry": 0.58}, "Y2": {"Vzz_1e21_V_per_m2": 0.94, "asymmetry": 0.4}, "Y3": {"Vzz_1e21_V_per_m2": 0.61, "asymmetry": 0.06}, "Mg": {"Vzz_1e21_V_per_m2": 0.2, "asymmetry": 0.13, "Vzz_axis": "along a", "isotope": "25Mg", "quadrupole_coupling_size_MHz": 0.975, "highest_NQR_line_MHz": 0.291}, "Rh1": {"Vzz_1e21_V_per_m2": -4.37, "asymmetry": 0.86}, "Rh2": {"Vzz_1e21_V_per_m2": -4.32, "asymmetry": 0.43}}}, "structure": {"cell": {"a": 4.755, "b": 6.781, "c": 14.224}, "sites": [["Y", "2a", 0, 0, 0], ["Y", "4i", 0, 0, 0.3433], ["Y", "4j", 0.5, 0, 0.1699], ["Mg", "2d", 0.5, 0, 0.5], ["Rh", "4h", 0, 0.2543, 0.5], ["Rh", "8l", 0, 0.2502, 0.1656]], "relaxed_in": "r²SCAN", "starting_structure": "a calculated one from the Alexandria database"}, "ground_state": {"method": "r²SCAN", "program": "dft", "energy_above_hull_meV_per_atom": 0, "magnetic_order": "none"}, "notes_on_the_results": {"notes": ["At Y1, Y2, Y3, Rh1 and Rh2, a coarser mesh of k-points may change the gradient by up to a quarter, or by 0.04 × 10²¹ V/m² where it is small.", "Where the asymmetry is near 1, Vzz's sign and axis say little."]}, "run_times": {"this_property": ["r²SCAN single point with electric field gradients, 2 runs (12 atoms): 10 s (432 k-points) and 17 s (960 k-points) on 16 vCPUs (AMD EPYC)."]}}